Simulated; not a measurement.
{"formula": "Li6HgI8", "space_group": "Fm-3m", "property": "band gap", "method": {"name": "HSE06, without phonons or spin–orbit coupling, but for the values that name the coupling", "program": "dft", "known_error": "In our tests on 150 semiconductors to which it gave 1 to 4 eV, HSE06 missed the measured gap by 0.3 eV on average, and was up to about 1 eV too narrow in ionic ones."}, "notes": ["The change that spin–orbit coupling makes to the gap is from HSE06 made self-consistent with it.", "In our tests on 16 gaps under 4 eV, HSE06 with the coupling was 0.2 eV narrower than measured on average, and it can be 1 eV narrower in an ionic crystal."], "values": {"band_gap_eV": 1.87, "gap_type": "direct", "valence_top_at": "Γ", "conduction_bottom_at": "Γ", "least_direct_gap_eV": 1.87, "band_gap_with_spin_orbit_eV": 1.74, "least_direct_gap_with_spin_orbit_eV": 1.74}, "structure": {"cell": {"a": 11.969}, "sites": [["Li", "24d", 0, 0.25, 0.25], ["Hg", "4a", 0, 0, 0], ["I", "8c", 0.25, 0.25, 0.25], ["I", "24e", 0.252, 0, 0]], "relaxed_in": "r²SCAN+rVV10", "starting_structure": "a calculated one from the Open Quantum Materials Database"}, "ground_state": {"method": "r²SCAN+rVV10", "program": "dft", "energy_above_hull_meV_per_atom": 13, "band_gap_eV": 1.31, "band_gap_with_spin_orbit_eV": 1.21, "magnetic_order": "none"}, "run_times": {"this_property": ["HSE06 single point, 2 runs (15 atoms): 8 s (2×2×2 k-mesh) and 62 s (4×4×4 k-mesh) on 16 vCPUs (Intel Xeon).", "HSE06+SOC single point (15 atoms, 2×2×2 k-mesh): 66 s on 16 vCPUs (Intel Xeon).", "Together these used 36 vCPU-minutes."]}}